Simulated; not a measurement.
{"formula": "SiO2", "space_group": "C2/c", "property": "point defect", "of": {"defect": "O vacancy", "site": ["O", "8f", 0.2343, 0.3536, 0.6721]}, "method": {"name": "HSE06 supercell at one k-point, with the atoms held where r²SCAN left them after a search in PBEsol, and corrected for its size", "program": "VASP 6.6.1, with our DFT code for the band gap and the permittivities, and pydefect 0.10.1 for the correction", "known_error": "Seven anion vacancies' levels were 0.5 eV from measured ones on average."}, "notes": ["Charges from +2 to 0 were calculated, in a supercell of 96 atoms whose images lie 11.3 Å apart. There, at one mean-value k-point, away from Γ, VASP relaxed ten defect structures with PBEsol, and then, with r²SCAN, the best at each charge that the defect held. A relaxation stops, often at its first step in the second functional, once it is predicted to gain under 4 meV more in the first or 8 meV in the second, and that gain is counted. One that runs out of steps may have up to 50 meV left. The size correction (after Kumagai and Oba) uses a static permittivity of 5.0 to 5.2 by axis. Of three sites it is on the one that is lowest at a charge of +2, by 0.19 and 2.43 eV in PBEsol. Its other charges were started only there, and on another site its levels may differ. Of the five sites that O has, only three were calculated.", "Only the nearest neighbours are listed, so longer bonds may be left out.", "The remaining notes are on the crystal's structure and ground state.", "The measured crystal that matches it was made under high pressure, and may be only metastable at normal pressure.", "A real form can lie above another if it is made at high pressure or temperature. DFT can also misrank two forms, as r²SCAN puts rutile above anatase, and hcp Co above bcc.", "The gap in r²SCAN is typically 20 to 30% too narrow, by our tests."], "caution": "Some of these results are doubtful; see the notes after them.", "values": {"host_band_gap_eV": 7.71, "stable_charges": [2, 0], "further_charges_may_be_stable": true, "transition_levels": [{"charges": "+2/0", "above_valence_band_eV": 3.31, "below_conduction_band_eV": 4.39}]}, "structure": {"cell": {"a": 7.148, "b": 12.396, "c": 7.134, "beta": 119.56}, "sites": [["Si", "8f", 0.1822, 0.1415, 0.0725], ["Si", "8f", 0.216, 0.4081, 0.4588], ["O", "4c", 0.25, 0.25, 0], ["O", "4e", 0, 0.3659, 0.25], ["O", "8f", 0.0759, 0.1261, 0.5606], ["O", "8f", 0.209, 0.4617, 0.977], ["O", "8f", 0.2343, 0.3536, 0.6721]], "relaxed_in": "r²SCAN", "starting_structure": "a measured one from the Crystallography Open Database"}, "ground_state": {"method": "r²SCAN", "program": "our DFT code", "energy_above_hull_meV_per_atom": 14, "magnetic_order": "none"}, "notes_on_the_results": {"notes": ["VASP then ran HSE06 on three of the defect's structures and on the perfect cell, with the atoms held. Those are the states that were stable in r²SCAN or might become so, and the hybrid hasn't tested any other charge. The valence-band top is the perfect cell's highest level, moved by r²SCAN's step from its k-point to the true top, and the gap of 7.7 eV is HSE06's by our DFT code.", "As the Fermi level rises through the gap, the defect's charge goes from +2 to 0. (+2/0) lies 3.31 eV above the valence-band top and 4.39 eV below the conduction-band bottom. It takes more than one electron at once (negative U), and there the charge +1 lies 1.74 eV higher. No negative state was found to be stable in the gap.", "Counting from the valence-band top, the study from r²SCAN's energies, in the same gap, has (+2/0) at 3.28 eV.", "At a charge of +2, one Si atom nearby moves 1.2 Å away from the site, and then has 4 O at 1.58 to 1.81 Å, while one other Si atom moves 1.1 Å away from the site. At a charge of 0, its 2 nearest Si (at first 1.61 Å away) move about 0.3 Å inwards.", "No run was made at a negative charge, since the search stops where PBEsol shows no level of the defect's own for more electrons, so such a state isn't ruled out.", "HSE06 often makes so wide a gap too narrow, by a few tenths of an eV or, in the widest, by over 2 eV, so levels may lie further from one edge or both than is given, and one just inside the true gap may be missed.", "The remaining notes are on the crystal's structure and ground state.", "The crystal lies 14 meV per atom above another structure of this formula, a measured one (COD 9005017) in space group P3_221."]}, "run_times": {"this_property": ["Our DFT code, r²SCAN single point (24 atoms, 40 k-points): 9 s on 4 vCPUs (Intel Xeon Platinum 8488C).", "Our DFT code, HSE06 single point with band energies (24 atoms, 3×3×3 k-mesh, bands at 1 k-point): 50 s on 16 vCPUs (Intel Xeon).", "Our DFT code, r²SCAN single point with band energies (24 atoms, 4×4×4 k-mesh, bands at 4 k-points): 15 s on 4 vCPUs (Intel Xeon 6975P-C).", "Our DFT code, r²SCAN DFPT Γ-point phonons, permittivity and Born charges with their ground state (24 atoms, 40 k-points, further k-points of its own for the field's response): 2.4 min on 4 vCPUs (Intel Xeon 6975P-C).", "pydefect, finite-size charge corrections, 10 runs: 2 to 3 s each on 4 vCPUs, summing to 24 s.", "Its runs, timed or not, include those on the perfect crystal, and the semilocal search for the defect's structures."]}}